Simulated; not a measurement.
{"formula": "Nb2Mn4Ga3C3", "space_group": "C2/c", "property": "Bader charges", "method": {"name": "r²SCAN, with Bader's analysis of the density", "program": "our DFT code", "known_error": "In our tests on over 100 crystals, our DFT code's and VASP's mean charges of an element differed by 0.01 e in the median, and by about 0.3 e at most, in perchlorates, where our DFT code's match a calculation with all the electrons."}, "notes": ["A Bader charge is not an oxidation state: in a salt it's usually smaller, and in an alloy it also counts how the atoms share the space.", "Our own script averages the atoms' charges, and gives any maximum of the density on a bond between two like atoms of a non-metal or metalloid to those atoms.", "Electrons between the atoms, as in an electride, count as an atom's unless the density has a maximum there.", "The remaining notes are on the crystal's structure and ground state.", "r²SCAN can give a metal moments that are too large, or that the real one lacks, and can choose the wrong order."], "structure": {"cell": {"a": 9.024, "b": 5.209, "c": 13.006, "beta": 103.36}, "sites": [["Nb", "8f", 0.0495, 0.0832, 0.8998], ["Mn", "8f", 0.1114, 0.4168, 0.0843], ["Mn", "8f", 0.2215, 0.4164, 0.4159], ["Ga", "4e", 0, 0.5128, 0.25], ["Ga", "8f", 0.2021, 0.1184, 0.2504], ["C", "4c", 0.25, 0.25, 0], ["C", "8f", 0.0835, 0.2502, 0.5001]], "relaxed_in": "r²SCAN", "starting_structure": "a calculated one from the Open Quantum Materials Database"}, "values": {"mean_charges_e": {"Nb": 1.44, "Mn": 0.8, "Ga": -0.45, "C": -1.57}, "mean_basin_volumes_Å3": {"Nb": 13.3, "Mn": 10.1, "Ga": 16.9, "C": 10.4}}, "ground_state": {"method": "r²SCAN", "program": "our DFT code", "energy_above_hull_meV_per_atom": 52, "magnetic_order": "ferromagnetic"}, "run_times": {"this_property": ["Our DFT code, r²SCAN single point with Bader charges (24 atoms, 300 k-points, spin-polarised): 3.1 min on 16 vCPUs (Intel Xeon)."]}}